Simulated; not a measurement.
{"formula": "LiEuAs2O7", "space_group": "P1", "property": "band gap", "method": {"name": "HSE06, without phonons or spin–orbit coupling", "program": "dft", "known_error": "We have no test on trivalent europium, whose empty 4f level may set the gap, and in our tests on three chalcogenides of divalent europium, whose gaps start from 4f levels, HSE06 was 1 to 1.5 eV narrower than the measured gap."}, "notes": ["The least direct gap is taken within one spin.", "HSE06's band edges were sought on its k-mesh, at points where the ground state's bands lie at or near their edges, and where its own levels pointed to a narrower gap. So a place that symmetry doesn't fix is usually taken from those bands, and is only rough.", "HSE06 with spin–orbit coupling isn't set up here for magnets.", "Spin–orbit coupling, which is left out, splits a partly filled f shell, and may change this gap markedly.", "Coordinates of k are in the reciprocal axes of the conventional cell.", "The remaining notes are on the crystal's structure and ground state.", "r²SCAN puts Eu's filled 4f levels too high, which narrows the gap of a compound of divalent Eu or closes it, and its volume can be 5% too small. It also binds trivalent Eu too weakly, by about 0.6 eV for each Eu atom beyond its usual error, in our test against measurement.", "r²SCAN can choose the wrong magnetic order, or give one to a crystal that really has none."], "caution": "The crystal's structure or ground state is in some doubt; see the notes after the results.", "values": {"band_gap_eV": 3.82, "gap_type": "indirect", "valence_top_at": "zone-boundary point k = (0.5, 0, 0)", "conduction_bottom_at": "near k = (0.16, −0.55, 0.3)", "least_direct_gap_eV": 3.88, "least_direct_gap_at": "zone-boundary point k = (0.5, 0, 0)", "band_gap_with_spin_orbit_eV": null}, "structure": {"cell": {"a": 5.163, "b": 5.654, "c": 5.749, "alpha": 103.7, "beta": 98.9, "gamma": 96.04}, "sites": [["Li", "1a", 0, 0, 0], ["Eu", "1a", 0.1879, 0.3842, 0.5878], ["As", "1a", 0.6134, 0.9249, 0.4677], ["As", "1a", 0.788, 0.5099, 0.0398], ["O", "1a", 0.3938, 0.0879, 0.3626], ["O", "1a", 0.4693, 0.6967, 0.5586], ["O", "1a", 0.481, 0.3737, 0.9178], ["O", "1a", 0.7731, 0.8061, 0.2242], ["O", "1a", 0.8757, 0.0907, 0.675], ["O", "1a", 0.9438, 0.3411, 0.2037], ["O", "1a", 0.9759, 0.6226, 0.8658]], "relaxed_in": "r²SCAN", "starting_structure": "a calculated one from the Alexandria database"}, "ground_state": {"method": "r²SCAN", "program": "dft", "energy_above_hull_meV_per_atom": 71, "band_gap_eV": 0.66, "magnetic_order": "ferromagnetic", "kind_of_order_is_decided_in_this_method": false}, "notes_on_the_results": {"notes": ["Both edges belong to the majority spin.", "The remaining notes are on the crystal's structure and ground state.", "Its Eu has a moment of about 6 μB, which marks it as trivalent, or nearly so. The real trivalent ion has no moment in its ground state, since its orbital moment, which is left out here, cancels its spin. r²SCAN also puts its one empty majority-spin 4f level at or just above the Fermi level, which closes any real gap or makes it far too narrow.", "The magnetic order is undecided, since the lowest states are too close to rank with confidence."]}, "run_times": {"this_property": ["HSE06 single point with band energies (11 atoms, 48 k-points, bands at 7 k-points, spin-polarised): 80 s on 16 vCPUs (Intel Xeon)."]}}